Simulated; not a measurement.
{"formula": "Li4WO5", "space_group": "P-1", "property": "point defect", "of": {"defect": "Li vacancy", "site": ["Li", "1f", 0.5, 0, 0.5]}, "method": {"name": "r²SCAN supercell at one k-point, searched from several starting structures in PBEsol, corrected for its size, and set against HSE06's band edges", "program": "VASP 6.6.1, with our DFT code for the band edges and the permittivity, and pydefect 0.10.1 for the correction", "known_error": "This sort of defect wasn't checked systematically, but donors' levels deeper than 0.1 eV were 0.4 eV from measured ones on average, and anion vacancies' 0.6 eV, and localised holes were up to 0.8 eV too deep; formation energies were 0.5 eV off for Schottky and Frenkel pairs, nearly all in halides, and a like calculation of neutral oxygen vacancies was 0.8 eV off."}, "notes": ["In such a compound of W, HSE06's gap may be too wide as well as too narrow, and the levels' depths err with it. The edges' error also passes into the formation energies of charged states, and of those with a shallow or localised carrier.", "The remaining notes are on the crystal's structure and ground state.", "In a wide-gap oxide of Ti, V, Nb, Ta, Mo or W, the gap in r²SCAN is typically 0 to 15% below the measured edge of absorption, by our tests."], "caution": "Some of these results are doubtful; see the notes after them.", "values": {"host_band_gap_eV": 5.06, "stable_charges": [1, 0, -1], "transition_levels": [{"charges": "+1/0", "above_valence_band_eV": null, "below_conduction_band_eV": null}, {"charges": "0/-1", "above_valence_band_eV": 1.32, "below_conduction_band_eV": 3.74, "kind": "hole localised at the defect"}], "formation_energy_with_fermi_level_at_valence_band_top_eV": {"+1": 1.47, "0": 1.9, "-1": 3.23}, "formation_energy_with_fermi_level_in_mid_gap_eV": 0.7, "growth_for_these_energies": {"favours_the_defect": "most", "chemical_potentials_from_elements_at_0_K_eV": {"Li": -2.94}, "in_equilibrium_with": ["O₂ gas at 1000 K and 1 bar", "solid Li₂WO₄ from the Materials Project"]}, "opposite_growth": {"chemical_potentials_from_elements_at_0_K_eV": {"Li": -1.03}, "in_equilibrium_with": ["elemental W", "solid Li₆WO₆ from OQMD"], "adds_to_formation_energy_eV": 1.91}, "unpaired_electrons": {"+1": 0, "0": 1, "-1": 0}, "capture_of_a_carrier": {"charge_before": 0, "captures": "electron", "zero_phonon_line_eV": 3.74, "relaxation_energy_eV": 1.62, "mean_phonon_energy_meV": 57, "huang_rhys_factor": 28.4, "classical_barrier_to_nonradiative_capture_eV": 0.69, "emission_peak_if_radiative_eV": 2.11, "emission_width_at_300_K_eV": 0.8}}, "structure": {"cell": {"a": 5.059, "b": 5.094, "c": 7.703, "alpha": 108.5, "beta": 101.8, "gamma": 101.29}, "sites": [["Li", "1a", 0, 0, 0], ["Li", "1f", 0.5, 0, 0.5], ["Li", "2i", 0.0703, 0.1929, 0.6977], ["Li", "2i", 0.1945, 0.3846, 0.3893], ["Li", "2i", 0.2788, 0.5965, 0.0982], ["W", "2i", 0.3917, 0.7795, 0.7821], ["O", "2i", 0.0737, 0.6094, 0.8451], ["O", "2i", 0.1663, 0.8118, 0.5722], ["O", "2i", 0.2779, 0.0107, 0.249], ["O", "2i", 0.3684, 0.1752, 0.9583], ["O", "2i", 0.4494, 0.4313, 0.664]], "relaxed_in": "r²SCAN", "starting_structure": "a calculated one from the Open Quantum Materials Database"}, "ground_state": {"method": "r²SCAN", "program": "our DFT code", "energy_above_hull_meV_per_atom": 0, "magnetic_order": "none"}, "notes_on_the_results": {"notes": ["Charges from +1 to −1 were calculated, in a supercell of 100 atoms whose images lie 10.1 Å apart. There, at one mean-value k-point, away from Γ, VASP relaxed nine defect structures with PBEsol, and then, with r²SCAN, the best at each charge that the defect held. A relaxation stops, often at its first step in the second functional, once it is predicted to gain under 4 meV more in the first or 8 meV in the second, and that gain is counted. One that runs out of steps may have up to 50 meV left. The size correction (after Kumagai and Oba) uses a static permittivity of 15 to 23 by axis. Of three sites it is on the one that is lowest at a charge of −1, by 0.05 and 0.17 eV in PBEsol. Its other charges were started only there, and on another site its levels may differ. Of the five sites that Li has, only three were calculated.", "Aligned by the mean electrostatic potential, HSE06's valence-band top lies 0.77 eV below r²SCAN's, and its conduction-band bottom 0.41 eV above r²SCAN's, whose gap is 3.87 eV with the supercell's settings. These values leave out spin–orbit coupling, which narrows the ground state's gap by 0.07 eV. Unless it is said below, a deep level stays put while those edges move, so its depth changes by that edge's shift.", "The level (+1/0) isn't settled, since if the localised hole comes out too deep, it comes out too near the valence band. The crossing (+1/−1) doesn't depend on that, and lies 0.88 eV above the valence-band top. At the level (0/−1) the hole is localised on a single O (one with 4 Li and 1 W neighbours). Its energy is taken from the orbital that it empties, in the distorted cell with that orbital filled, since r²SCAN would spread it out, and moves with the valence-band top from r²SCAN to HSE06.", "At a charge of −1, its 6 nearest O (at first 2.04 to 2.25 Å away) move about 0.05 Å outwards. At a charge of +1, its 6 nearest O (at first 2.04 to 2.25 Å away) move by up to 0.1 Å outwards and 0.5 Å inwards, and two O have formed a bond of 1.52 Å. At a charge of 0 the defect has the localised hole. 76% of its orbital is on one O, with 9% on another O nearby. The first O's bond to W, of 1.86 Å, lengthens by 0.22 Å, and its 4 bonds to Li, of 2.00 to 2.04 Å, lengthen by between 0.01 and 0.16 Å.", "At a charge of 0 the defect can capture an electron from the conduction-band bottom, which frees 3.74 eV. The atoms then move, by 3.2 amu^½ Å in mass-weighted distance, and give 1.62 eV to phonons, so the emission peaks at 2.11 eV. Of that relaxation, 0.41 eV is the correction for the cell's size, mostly for the ions' polarisation beyond it. The motion and its forces are only those within the cell. By the forces that set off that motion, the phonons' mean energy is 57 meV, and so the Huang–Rhys factor is 28. That makes the band 0.72 eV wide at half its height in the cold, and 0.80 eV at 300 K. The two states' parabolas cross 0.69 eV up, which is the classical barrier to capture without light. Any error in HSE06's gap passes into these energies. Stiff modes rule the phonons' mean energy, so the Huang–Rhys factor is a lower bound. The electron is taken from its band's edge, though by this method it first traps itself in this crystal, by 0.86 eV, which would lower the zero-phonon line by as much. In our tests in GaN, this method's emission peaks were 0.15 to 0.9 eV too low.", "By this method a hole also traps itself in the perfect crystal, by 0.96 eV, so no more than the rest of its depth binds it to the defect.", "These numbers aren't settled, and are only for information. Counted from the valence-band top, the runs put the level (+1/0) at 0.43 eV.", "O₂ is taken as no richer than at 1000 K and 1 bar, and all else is at 0 K. With the Fermi level less than 1.83 eV below the conduction-band bottom its energy is below zero, so it would form until it had pushed the Fermi level back.", "The remaining notes are on the crystal's structure and ground state.", "Learned potentials relaxed some other structures of this formula and put them higher, and DFT didn't calculate them, so one may still be lower."]}, "run_times": {"this_property": ["Our DFT code, r²SCAN single point (20 atoms, 72 k-points): 14 s on 4 vCPUs (AMD EPYC).", "Our DFT code, HSE06 single point with band energies (20 atoms, 40 k-points, bands at 7 k-points): 95 s on 16 vCPUs (AMD EPYC).", "Our DFT code, r²SCAN single point with band energies (20 atoms, 120 k-points, bands at 4 k-points): 5 s on 16 vCPUs (AMD EPYC).", "Our DFT code, r²SCAN DFPT Γ-point phonons, permittivity and Born charges with their ground state (20 atoms, 72 k-points, further k-points of its own for the field's response): 46 s on 16 vCPUs (AMD EPYC).", "pydefect, finite-size charge corrections, 16 runs: 2 to 4 s each on 4 vCPUs, summing to 42 s.", "Its runs, timed or not, include those on the perfect crystal, and any on an element, but not those behind its hull of competing phases."]}}